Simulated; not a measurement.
{"material": "amorphous ScSmO₃ on GaN", "family": "amorphous insulators on GaN and silicon carbide", "design": {"channel": "GaN", "host": "Sc", "guest": "Sm", "share": 0.5, "nitrogen": 0}, "what": "band alignment of amorphous ScSmO₃ on GaN(0001)", "method": "The line-up is the mean of 10 stacks in r²SCAN, and the insulator's edges are the median of 6 vibrating cells in dielectric-dependent PBE0. All were quenched with the learned potential PET-MAD. The channel's edges are HSE06's, with spin–orbit coupling. The code is our DFT code, but for the channel's lattice and spin–orbit shift and the permittivity, which are VASP's. The interfaces are abrupt, with no interlayer. A stack has a gap if r²SCAN gives it over 0.3 eV at its one k-point. The others are averaged in, and the barriers are unsound if they are the majority. The optical permittivity is from r²SCAN in VASP.", "check_against_measurements": {"summary": "Barriers for holes were compared with 18 photoemission values from three groups, mostly of simple oxides on GaN. A change of insulator within one group's values was 0.63 eV off, against 1.03 eV for predicting no change, but among the metal oxides alone it was hardly better than predicting no change. Barriers for electrons failed the same check (1.6 eV off, no better than no change), and oxynitrides, the interface's own dipole and the other properties are unchecked.", "properties": {"barrier for holes": {"bar": "missed, with an error in a change of 0.63 eV, where 0.5 was allowed and predicting no change gives 1.03", "least_change_taken_as_resolved": "0.65 eV"}}, "failed": {"barrier for electrons": "an error in a change of 1.63 eV, against a bar of 0.50 and 1.60 for predicting no change"}}, "known_limit": "Against 12 measured cases on GaN and SiC, ten of this method's conduction edges were within about 0.8 eV, as often high as low. MgO's was about 3 eV too low, and that of an oxide of Al and Ti 1.5 eV too high. So a change in the barrier for electrons between insulators was no better than predicting none. Where our DFT code holds a lanthanide's 4f shell in the core, it uses pslibrary's PAW files with an added f projector. That projector was set by agreement with VASP, so a repeat in VASP isn't wholly independent.", "caveats": ["The learned potential treated Sm as Y. DFT has Sm with its 4f shell in the core, so the edges leave out any 4f levels.", "By our own rule, a cell is partly crystallised if its cations' strongest Bragg peak is over half a perfect crystal's. Glassy ones have 0.15 to 0.4 of it, and some lie between.", "The hybrid's gaps of these glasses can miss those of real films by about 2 eV either way. Silica's is 9.9 eV against a measured 8.9 (Afanas'ev and Stesmans, 2000), and MgO's barriers on GaN are 2.3 eV for holes and 0.1 for electrons, against a measured 1.2 and 2.8 (Supardan and colleagues, 2019)."], "percent_of_stacks_with_a_gap": 100.0, "channel_gap_ev": 3.154, "values": {"electron_barrier_ev": 1.494, "hole_barrier_ev": 0.936, "insulator_gap_ev": 5.584, "density_g_cm3": 5.62, "optical_permittivity": 4.071}, "standard_errors_of_sampling": {"electron_barrier_ev": 0.201, "hole_barrier_ev": 0.124, "insulator_gap_ev": 0.17, "density_g_cm3": 0.066, "optical_permittivity": 0.041}, "partly_crystallised_but_counted_with_the_rest": {"stacks": "0 of 10", "cells_of_the_glass": "0 of 6"}, "definitions": "The barrier for holes is the channel's valence edge less the insulator's, and that for electrons is the insulator's conduction edge less the channel's. By our own rule, the glass's valence edge passes over one filled level for every 20 anions, which in oxides usually puts it 0.2 to 0.7 eV under the highest, and with nitrogen can put it further. Its conduction edge passes over up to as many empty levels that are spread over fewer than ten atoms.", "run_times": ["r²SCAN and HSE06 on the channel's crystal in our DFT code (4 atoms): 11 s on 16 vCPUs (Intel Xeon).", "melt, quench and vibrations of the glass with PET-MAD, 6 runs (100 atoms): 1,790 to 2,285 s each on 4 vCPUs (AMD EPYC).", "r²SCAN relaxation of the glass in our DFT code, 6 runs (100 atoms): 127 to 867 s each on 16 vCPUs (AMD EPYC, Intel Xeon).", "levels of the glass in our DFT code, once with HSE06 and twice with dielectric-dependent PBE0, 6 runs (100 atoms): 235 to 692 s each on 16 vCPUs (AMD EPYC, Intel Xeon).", "melt and quench of the insulator on the channel with PET-MAD, 10 runs (282 atoms): 685 to 1,820 s each on 16 vCPUs (AMD EPYC, Intel Xeon).", "r²SCAN relaxation of the stack in our DFT code, 10 runs (372 atoms): 380 to 919 s each on 16 vCPUs (AMD EPYC, Intel Xeon)."]}